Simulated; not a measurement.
{"formula": "YZrGa", "space_group": "I4/mmm", "property": "Bader charges", "method": {"name": "r²SCAN, with Bader's analysis of the density", "program": "our DFT code", "known_error": "In our tests on over 100 crystals, our DFT code's and VASP's mean charges of an element differed by 0.01 e in the median, and by about 0.3 e at most, in perchlorates, where our DFT code's match a calculation with all the electrons."}, "notes": ["A Bader charge is not an oxidation state: in a salt it's usually smaller, and in an alloy it also counts how the atoms share the space.", "Our own script averages the atoms' charges, and gives any maximum of the density on a bond between two like atoms of a non-metal or metalloid to those atoms.", "Electrons between the atoms, as in an electride, count as an atom's unless the density has a maximum there."], "caution": "The crystal's structure or ground state is in some doubt; see the notes after the results.", "structure": {"cell": {"a": 4.231, "c": 15.926}, "sites": [["Y", "4e", 0, 0, 0.1773], ["Zr", "4c", 0, 0.5, 0], ["Ga", "4e", 0, 0, 0.3721]], "relaxed_in": "r²SCAN", "starting_structure": "a calculated one from the Alexandria database"}, "values": {"mean_charges_e": {"Y": 1.55, "Zr": 0.54, "Ga": -2.09}, "mean_basin_volumes_Å3": {"Y": 18.3, "Zr": 20.5, "Ga": 32.5}}, "ground_state": {"method": "r²SCAN", "program": "our DFT code", "energy_above_hull_meV_per_atom": 17, "magnetic_order": "ferrimagnetic", "kind_of_order_is_decided_in_this_method": false}, "notes_on_the_results": {"notes": ["The remaining notes are on the crystal's structure and ground state.", "The magnetic order is undecided, since the lowest states are too close to rank with confidence. DFT often gives a metal weak moments that the real one lacks, so this one's may not be real."]}, "run_times": {"this_property": ["Our DFT code, r²SCAN single point with Bader charges (6 atoms, 576 k-points, spin-polarised): 56 s on 4 vCPUs (AMD EPYC)."]}}